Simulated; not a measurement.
{"formula": "Y6RuCu5", "space_group": "Cmmm", "property": "optical response and colour of a metal", "method": {"name": "r²SCAN", "program": "dft", "known_error": "In our tests on 21 metals, its reflectance near 633 nm missed the measured one by 4 percentage points in the median, but by 19 to 28 in copper, TiN and AuAl₂, and in an earlier test by 38 in VN."}, "notes": ["The spectrum is that of independent particles, without local fields or spin–orbit coupling. The free electrons' damping isn't calculated, but taken as 0.1 eV. The transitions between bands are smeared by 0.1 eV, and their lifetimes, which would smooth peaks and dips, are left out.", "A reflectance is a flat surface's at normal incidence, and the colour is that of its mirror reflection in daylight. They and ε are means over polarisations. The film is free-standing and has that mean ε, and the sunlight is AM1.5G. The sphere is far smaller than the wavelength, and a value for a range is a mean over photon energy.", "r²SCAN puts the filled d bands of Cu too high, so any transitions from them begin too low, in a true metal by some tenths of an eV.", "The lowest plasmon is taken as the first energy at which ε₁ rises through zero with an ε₂ under 2, or under 5 if that zero is sharp. The strongest peak of energy loss can lie far higher. Over 8 eV ε₁ often grazes zero, so the plasmon can be many eV wide, and another zero could have counted. Its energy hasn't been tested against measurement."], "structure": {"cell": {"a": 4.886, "b": 14.67, "c": 6.89}, "sites": [["Y", "4k", 0, 0, 0.2449], ["Y", "8n", 0, 0.3355, 0.247], ["Ru", "2b", 0.5, 0, 0], ["Cu", "2c", 0.5, 0, 0.5], ["Cu", "4i", 0, 0.1648, 0], ["Cu", "4j", 0, 0.1652, 0.5]], "relaxed_in": "r²SCAN", "starting_structure": "a calculated one from the Alexandria database"}, "values": {"unscreened_plasma_energy_of_free_electrons_eV": 4.23, "least_unscreened_plasma_energy_over_polarisations_eV": 4.07, "polarisation_of_plasmon_and_onset": "none, as they are those of the mean ε", "lowest_plasmon_eV": 12.07, "interband_onset_eV": null, "reflectance_percent": {"450 nm": 41, "550 nm": 44, "633 nm": 47, "650 nm": 48}, "permittivity_at_633_nm": {"ε1": -1.8, "ε2": 11}, "interband_ε2": {"0.5 eV": 73, "0.75 eV": 32, "1 eV": 22, "1.25 eV": 13, "1.5 eV": 9.2, "2 eV": 10, "3 eV": 7.2, "5 eV": 10}, "plasmonic_quality_−ε1/ε2_at_633_nm": 0.17, "colour_CIELAB": {"L*": 73, "a*": 1, "b*": 4, "C*": 4}, "sunlight_absorbed_by_an_opaque_piece_percent": 41, "daylight_through_a_10_nm_film_percent": 40, "width_of_hyperbolic_range_eV": 0.0, "absorption_of_a_small_sphere_in_water_um2_per_um3": {"400 to 700 nm": 25, "700 to 1350 nm": 8.6}, "mean_interband_ε2_from_800_to_2500_nm": 25}, "ground_state": {"method": "r²SCAN", "program": "dft", "energy_above_hull_meV_per_atom": 18, "magnetic_order": "none"}, "notes_on_the_results": {"notes": ["The free electrons' plasma energy is 4.23 eV (4.3 along a, 4.1 along b and 4.3 along c). The mean ε₁ first rises through zero at 2.91 eV, but with an ε₂ of 7.6 that is too damped to count as a plasmon. The lowest zero that is sharp, or has little loss, is the plasmon at 12.07 eV.", "Up to 8 eV, the mean ε₂ of the transitions between bands has a local peak of 11 at 4.7 eV. It is already over 1 at 0.3 eV, the lowest energy that is looked at, so no onset is given. A clear window, in which it stays under 1 just above the plasmon, is looked for only where the plasmon lies under 5 eV.", "Between 0.5 and 5 eV, a small sphere of it in water absorbs with its most prominent peak at 2.92 eV, where its cross-section for each volume is 34 μm² per μm³ and ε is −0.20 + 7.3i for the polarisation that absorbs most. By 5 eV that cross-section has risen further, to 52. The sphere's plasmon needs ε₁ near −3.5 and a small ε₂.", "From 2.43 eV to 2.63 eV, ε₁ is negative for one polarisation and positive for another, and that is the widest of several such stretches. But to count as hyperbolic it has to be larger in size than ε₂ in both, and no such range is 0.05 eV wide. Within that stretch it comes nearest at 2.52 eV, where ε is −1.8 + 11i along a, −1.2 + 10i along b and 0.41 + 9.0i along c."]}, "run_times": {"this_property": ["r²SCAN single point with independent-particle optics (12 atoms, 270 k-points, 135-point k-mesh for the optics, 197 bands, k·p interpolation between the k-points): 2.3 min on 4 vCPUs (AMD EPYC)."]}}